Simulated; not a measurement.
{"formula": "SrCa2O3", "space_group": "P-3m1", "property": "point defect", "of": {"defect": "Sr vacancy"}, "method": {"name": "HSE06 supercell at one k-point, with the atoms held where r²SCAN left them after a search in PBEsol, and corrected for its size", "program": "VASP 6.6.1, with our DFT code for the band gap and the permittivities, and pydefect 0.10.1 for the correction", "known_error": "This sort of defect wasn't checked systematically, but donors' levels deeper than 0.1 eV were 0.3 eV from measured ones on average, and anion vacancies' 0.5 eV; it binds localised holes less deeply than our study in r²SCAN, by up to 2 eV in the widest gaps."}, "notes": ["Charges from +2 to −2 were calculated, in a supercell of 54 atoms whose images lie 10.4 Å apart. There, at one mean-value k-point, away from Γ, VASP relaxed 20 defect structures with PBEsol, and then, with r²SCAN, the best at each charge that the defect held. A relaxation stops, often at its first step in the second functional, once it is predicted to gain under 4 meV more in the first or 8 meV in the second, and that gain is counted. One that runs out of steps may have up to 50 meV left. The size correction (after Kumagai and Oba) uses a static permittivity of 15.2 to 15.3 by axis.", "At a charge of 0 or above, the vacancy's holes can bond the anions around it in many ways. So further starting structures brought those anions together, or moved one towards the empty site. The most promising new structures, if any, were also relaxed in r²SCAN, and count where it finds them clearly lower. A still lower one isn't ruled out.", "Only the nearest neighbours are listed, so longer bonds may be left out.", "The remaining notes are on the crystal's structure and ground state.", "The gap in r²SCAN is typically 20 to 30% too narrow, by our tests."], "caution": "Some of these results are doubtful; see the notes after them.", "structure": {"cell": {"a": 3.474, "c": 8.536}, "sites": [["Sr", "1a", 0, 0, 0], ["Ca", "2d", "1/3", "2/3", 0.3401], ["O", "1b", 0, 0, 0.5], ["O", "2d", "1/3", "2/3", 0.8198]], "relaxed_in": "r²SCAN", "starting_structure": "a calculated one from the Open Quantum Materials Database"}, "values": {"host_band_gap_eV": 5.0, "stable_charges": null, "transition_levels": [{"charges": "+2/-1", "above_valence_band_eV": null, "below_conduction_band_eV": null}, {"charges": "-1/-2", "above_valence_band_eV": 0.74, "below_conduction_band_eV": 4.26}]}, "ground_state": {"method": "r²SCAN", "program": "our DFT code", "energy_above_hull_meV_per_atom": 25, "magnetic_order": "none"}, "notes_on_the_results": {"notes": ["VASP then ran HSE06 on four of the defect's structures and on the perfect cell, with the atoms held. Those are the states that were stable in r²SCAN or might become so, and the hybrid hasn't tested any other charge. The valence-band top is the perfect cell's highest level, moved by r²SCAN's step from its k-point to the true top, and the gap of 5.0 eV is HSE06's by our DFT code.", "As the Fermi level rises through the gap, the defect's charge seems to go from +2 to −1, then −2. (+2/−1) isn't settled: at a charge of +1, its electron might trap itself in so polar a crystal, and no distortion that would trap it was calculated. Whatever that state's energy, the charges +2 and 0 cross 0.65 eV above the valence-band top and 4.35 eV below the conduction-band bottom. The charge of −1 may not be stable at all, since the state at a charge of +1 may lie lower. (−1/−2) lies 0.74 eV above the valence-band top and 4.26 eV below the conduction-band bottom.", "Counting from the valence-band top, the study from r²SCAN's energies, in the same gap, has (+2/−1) unsettled at 0.17 eV; (−1/−2) at 1.25 eV. That study's energy at a charge of −1 isn't plain r²SCAN's, whose self-interaction tends to spread a carrier. The trapped hole's energy is taken from its orbital, as calculated in the same structure without that carrier. Not all of that study's levels are settled.", "At a charge of −2, its 6 nearest O (at first 2.53 Å away) move about 0.15 Å outwards. At a charge of −1, with one unpaired electron and 76% of the atoms' spin on one O, its 6 nearest O (at first 2.53 Å away) move about 0.15 Å outwards. At a charge of +2, one O atom nearby moves 2.0 Å towards the site, and then has 2 O at 1.49 Å.", "At a charge of +2, HSE06 leaves a force of 1.1 eV/Å, net of any in the perfect cell, on an atom, so that state might gain up to some tenths of an eV by relaxing. With self-interaction taken out, the study in r²SCAN traps a hole 1.25 eV from the valence-band top, at a charge of −1. Methods can differ by half an eV or more on such a carrier, even on one structure.", "These further numbers aren't settled. By HSE06's own states, at +2, 0, −1 and −2, (+2/−1) lies 0.49 eV above the valence-band top.", "HSE06 often makes so wide a gap too narrow, by a few tenths of an eV or, in the widest, by over 2 eV, so levels may lie further from one edge or both than is given, and one just inside the true gap may be missed."]}, "run_times": {"this_property": ["Our DFT code, r²SCAN single point (6 atoms, 144 k-points): 4 s on 4 vCPUs (AMD EPYC).", "Our DFT code, HSE06 single point with band energies (6 atoms, 81 k-points, bands at 1 k-point): 15 s on 16 vCPUs (AMD EPYC).", "Our DFT code, r²SCAN single point with band energies (6 atoms, 243 k-points, bands at 4 k-points): 5 s on 4 vCPUs (AMD EPYC).", "Our DFT code, r²SCAN DFPT Γ-point phonons, permittivity and Born charges with their ground state (6 atoms, 144 k-points, further k-points of its own for the field's response): 31 s on 4 vCPUs (AMD EPYC).", "pydefect, finite-size charge corrections, 24 runs: 2 to 3 s each on 4 vCPUs, summing to 51 s.", "Its runs, timed or not, include those on the perfect crystal, and the semilocal search for the defect's structures."]}}